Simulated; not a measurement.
{"formula": "CuAu2F12", "space_group": "C2/c", "property": "band gap and magnetic moments under pressure", "method": {"name": "r²SCAN, from cells of slightly less and more volume with the shape and atoms relaxed, at 0 K", "program": "dft", "known_error": "In our tests of r²SCAN on nine mostly stiff crystals without moments, the gap's dE/d ln V was on average 1.0 eV from the measured one and its dE/dP 7 meV per GPa, though a soft crystal's error per GPa can be many times that, and those tests say nothing of a magnet's slopes."}, "notes": ["The slopes leave out spin–orbit coupling, which can change them.", "The remaining notes are on the crystal's structure and ground state.", "r²SCAN can choose the wrong magnetic order, or give one to a crystal that really has none."], "caution": "Some of these results are doubtful; see the notes after them.", "values": {"gap_slope_with_pressure_meV_per_GPa": -27.7, "gap_slope_with_log_volume_eV": 0.93, "least_direct_gap_slope_with_log_volume_eV": 0.97, "log_moment_slope_with_log_volume": -0.18, "hydrostatic_bulk_modulus_GPa": 33.4}, "structure": {"cell": {"a": 10.292, "b": 8.379, "c": 9.807, "beta": 114.7}, "sites": [["Cu", "4e", 0, 0.177, 0.25], ["Au", "8f", 0.2496, -0.0015, 0.6262], ["F", "8f", 0.1289, 0.1576, 0.4859], ["F", "8f", 0.122, -0.0074, 0.7304], ["F", "8f", 0.1333, 0.3432, 0.7385], ["F", "8f", 0.1287, 0.3356, 0.2359], ["F", "8f", 0.1337, 0.1594, 0.9964], ["F", "8f", 0.1291, 0.4947, 0.4734]], "relaxed_in": "r²SCAN", "starting_structure": "a guess, made by putting other elements into another crystal's structure, and relaxing or resizing it with learned potentials"}, "ground_state": {"method": "r²SCAN", "program": "dft", "energy_above_hull_meV_per_atom": 0, "band_gap_eV": 0.72, "band_gap_with_spin_orbit_eV": 0.74, "magnetic_order": "ferromagnetic", "kind_of_order_is_decided_in_this_method": false}, "notes_on_the_results": {"notes": ["With 2% less and more volume (steps of 0.02 in ln V), and the shape and atoms relaxed, in the same magnetic order, the pressure changes by +0.72 and −0.62 GPa, which is a bulk modulus of 33.4 GPa. Each 1% of volume changes a by 0.14%, b by 0.36% and c by 0.43%, and the angles too.", "The r²SCAN gap changes by −19 meV when squeezed and by +18 meV when stretched, so dE/d ln V is 0.93 eV and dE/dP is −27.7 meV per GPa.", "The least direct gap changes by −20 meV when squeezed and by +19 meV when stretched, so its dE/d ln V is 0.97 eV and its dE/dP is −29.1 meV per GPa.", "The integral of the spin density's size, which is 0.08 μB per atom, changes by +0.37% when squeezed and by −0.36% when stretched, so d ln m/d ln V is −0.18. The net moment doesn't change.", "A slope of under 1 eV in the volume is within the method's error, so even its sign is unsure.", "The remaining notes are on the crystal's structure and ground state.", "The magnetic order is undecided, since the lowest states are too close to rank with confidence.", "The gap depends on the order: in r²SCAN and on the same k-points, another state, with opposed spins and no net moment, has a gap that is 0.09 eV wider.", "Without a U, the gap in r²SCAN of a compound with moments on an open d shell can be several times too narrow."]}, "run_times": {"this_property": ["r²SCAN relaxation in a fixed cell, 9 runs (30 atoms, 120 k-points, spin-polarised): from 35 s (1 step) to 3.1 min (6 steps) on 16 vCPUs, summing to 11 min.", "r²SCAN single point with band energies, 3 runs (30 atoms, 120 k-points, bands at 60 k-points, spin-polarised): 39 to 43 s each on 16 vCPUs (AMD EPYC), summing to 2.0 min.", "Together these used 3.6 vCPU-hours."]}}